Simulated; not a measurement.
{"formula": "K3Ce2HfSe6", "space_group": "C2/m", "property": "band gap", "method": {"name": "HSE06, without phonons or spin–orbit coupling", "program": "dft", "known_error": "In our tests HSE06 left no gap in two magnets that are measured to have one of about 1 eV or more."}, "notes": ["The calculation keeps the crystal's symmetry, so it could miss a gap that needs orbitals or charges to order, or atoms to pair.", "The remaining notes are on the crystal's structure and ground state.", "r²SCAN leaves the 4f electron of trivalent Ce at the Fermi level, which can make an insulator a metal. A partly filled 4f shell has several states in r²SCAN, and a calculation can end in one that is up to 0.1 eV per atom above the lowest.", "r²SCAN+rVV10 can give a metal moments that are too large, or that the real one lacks, and can choose the wrong order."], "caution": "The crystal's structure or ground state is in some doubt; see the notes after the results.", "values": {"band_gap_eV": 0.0}, "structure": {"cell": {"a": 7.277, "b": 12.605, "c": 7.949, "beta": 107.88}, "sites": [["K", "2a", 0, 0, 0], ["K", "4g", 0, 0.3276, 0], ["Ce", "4h", 0, 0.166, 0.5], ["Hf", "2d", 0, 0.5, 0.5], ["Se", "4i", 0.264, 0, 0.7108], ["Se", "8j", 0.2236, 0.3462, 0.7094]], "relaxed_in": "r²SCAN+rVV10", "starting_structure": "a calculated one from the Alexandria database"}, "ground_state": {"method": "r²SCAN+rVV10", "program": "dft", "energy_above_hull_meV_per_atom": 43, "band_gap_eV": 0.0, "band_gap_with_spin_orbit_eV": 0.0, "magnetic_order": "antiferromagnetic", "kind_of_order_is_decided_in_this_method": false}, "notes_on_the_results": {"notes": ["The remaining notes are on the crystal's structure and ground state.", "The magnetic order is undecided, since the lowest states are too close to rank with confidence.", "The ground state's Fermi level lies about 0.3 eV above a gap of about 0.3 eV, with 2 electrons between them for every 24 atoms."]}, "run_times": {"this_property": ["HSE06 single point with band energies, 2 runs (24 atoms, 12 k-points, bands at 8 k-points, spin-polarised): 24 min to 2.2 h each on 32 vCPUs (Intel Xeon).", "PBEsol+U single point, 2 runs (24 atoms, 4 k-points, spin-polarised): 29 s to 10 min each on 4 vCPUs (Intel Xeon).", "PBEsol+U search for the lowest filling of the orbitals (24 atoms, 4 k-points, spin-polarised, light settings): 2.9 min on 4 vCPUs (Intel Xeon).", "Together these used 85 vCPU-hours."]}}